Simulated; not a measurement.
{"formula": "Nb3Rh3Ir2", "space_group": "Pmmm", "property": "electric field gradients and quadrupole couplings", "method": {"name": "r²SCAN", "program": "dft", "known_error": "These runs use's own PAW data, which differ from the ground state's."}, "notes": ["The gradients are for atoms at rest. Vzz is the tensor's principal value of largest size. A coupling is the size of eQVzz/h, for the isotope's tabulated quadrupole moment Q (Stone, IAEA, INDC(NDS)-0833, 2021). A site's number counts its element's sites in the structure's order.", "Spin–orbit coupling is left out, which can move the gradients at and beside Ir. In our tests it moved some heavy elements' by next to nothing, and Bi's in Bi₂Se₃ by over half."], "caution": "Some of these results are doubtful; see the notes after them.", "values": {"sites": {"Nb1": {"Vzz_1e21_V_per_m2": -4.0, "asymmetry": 0.02, "isotope": "93Nb", "quadrupole_coupling_size_MHz": 30.9, "highest_NQR_line_MHz": 5.15}, "Nb2": {"Vzz_1e21_V_per_m2": 1.2, "asymmetry": 0.08, "isotope": "93Nb", "quadrupole_coupling_size_MHz": 9.32, "highest_NQR_line_MHz": 1.55}, "Rh1": {"Vzz_1e21_V_per_m2": -0.91, "asymmetry": 0.51}, "Rh2": {"Vzz_1e21_V_per_m2": -2.06, "asymmetry": 0.22}, "Rh3": {"Vzz_1e21_V_per_m2": 2.87, "asymmetry": 0.79}, "Ir": {"Vzz_1e21_V_per_m2": -3.39, "asymmetry": 0.62, "Vzz_axis": "along c", "isotope": "191Ir", "quadrupole_coupling_size_MHz": 66.8, "highest_NQR_line_MHz": 35.5}}}, "structure": {"cell": {"a": 3.864, "b": 3.903, "c": 8.064}, "sites": [["Nb", "1a", 0, 0, 0], ["Nb", "2r", 0, 0.5, 0.2642], ["Rh", "1c", 0, 0, 0.5], ["Rh", "1f", 0.5, 0.5, 0], ["Rh", "1h", 0.5, 0.5, 0.5], ["Ir", "2s", 0.5, 0, 0.2548]], "relaxed_in": "r²SCAN", "starting_structure": "a calculated one from the Alexandria database"}, "ground_state": {"method": "r²SCAN", "program": "dft", "energy_above_hull_meV_per_atom": 28, "magnetic_order": "none"}, "notes_on_the_results": {"notes": ["At Ir, a coarser mesh of k-points changes the gradient by 6%.", "By Löwdin's projections in the DFT code, Ir's d orbitals hold 7.91 electrons, and dxy + dx²−y² − (dxz + dyz)/2 − dz² is +0.03, with z along the axis of Vzz. These counts move charge from anions to cations, so they compare only between sites with like neighbours, and to about 0.03 electron. A positive imbalance makes Vzz more positive, but uneven p orbitals, which aren't counted, often outweigh it.", "The gradient at Ir is less sure than the known error says.", "At Nb1, Nb2, Rh1, Rh2 and Rh3, a coarser mesh of k-points may change the gradient by up to a quarter, or by 0.04 × 10²¹ V/m² where it is small."]}, "run_times": {"this_property": ["r²SCAN single point with electric field gradients (8 atoms, 3,150 k-points): 3.5 min on 4 vCPUs (Intel Xeon).", "r²SCAN single point with electric field gradients on a coarser k-mesh as a check (8 atoms, 1,568 k-points): 43 s on 4 vCPUs (Intel Xeon).", "r²SCAN single point (8 atoms, 726 k-points): 47 s on 4 vCPUs (AMD EPYC).", "Together these used 20 vCPU-minutes."]}}